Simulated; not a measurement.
{"formula": "CuCo2S4", "space_group": "Fd-3m", "property": "surface energy and work function", "of": {"face": "(1 1 1)", "terminations": ["Co, with Cu at 0.68 Å beneath it as cut", "Cu, with 3 S at 0.75 Å beneath it as cut"]}, "method": {"name": "r²SCAN on a slab", "program": "dft", "known_error": "In our r²SCAN tests, work functions were 0.2 eV too low on average and up to 0.7 (37 faces of 16 crystals), and five elements' mean surface energies within 21% of measurement; compounds' are untested."}, "notes": ["The slab has no spin, so any moment that Co would take up at the face is left out.", "The surface stress is rough: in our test on one face of a metal, it went from 0.8 to 1.9 N/m with the mesh and the thickness.", "The cut breaks 7.8 Co–S (2.25 Å) and 5.2 Cu–S (2.24 Å) bonds per nm², for the two new faces together.", "The slab's two sides differ, so its energy and stress are their means, and any pair of numbers is in the order of the terminations.", "The slab is bare and stoichiometric. A learned potential (PET-OMat) chose its cut and starting positions, from which r²SCAN relaxed it, with its middle held. A reconstruction may have been missed, and no other thickness was tried."], "structure": {"origin_choice": 2, "cell": {"a": 9.428}, "sites": [["Cu", "8a", 0.125, 0.125, 0.125], ["Co", "16d", 0.5, 0.5, 0.5], ["S", "32e", 0.2621, 0.2621, 0.2621]], "relaxed_in": "r²SCAN", "starting_structure": "a measured one from the Crystallography Open Database", "slab": {"atoms": 28, "thickness_A": 10.9, "surface_cell": {"a": 6.67, "b": 6.67, "gamma": 120.0}}}, "values": {"mean_surface_energy_J_per_m2": 1.15, "work_function_eV": [4.11, 5.94], "mean_tensile_surface_stress_averaged_over_directions_N_per_m": 0.1, "outer_atoms_move_out_from_slab_middle_A": [{"Co": -0.27}, {"Cu": -0.51}]}, "ground_state": {"method": "r²SCAN", "program": "dft", "energy_above_hull_meV_per_atom": 0, "magnetic_order": "none"}, "notes_on_the_results": {"notes": ["Another cut of this face gives 1.12 J/m²."]}, "run_times": {"this_property": ["The learned potential PET-OMat, first guess at the structure, which DFT may not use (14 atoms): 10 s on 4 vCPUs (AMD EPYC).", "The learned potential PET-OMat, screening and relaxations of candidate slabs, 3 runs (at most 112 atoms): from 2.0 min (1 face) to 6.0 min (8 faces) on 16 vCPUs, summing to 10 min.", "r²SCAN relaxation in a fixed cell, 5 runs (cell with vacuum): from 33 s (28 atoms, 36 k-points, 5 steps) to 2.4 min (84 atoms, 16 k-points, 6 steps) on 16 vCPUs (AMD EPYC), summing to 6.8 min.", "r²SCAN single point, 7 runs: from 29 s (28 atoms, 81 k-points, cell with vacuum) to 2.5 min (84 atoms, 36 k-points, cell with vacuum) on 16 vCPUs (AMD EPYC), summing to 9.8 min.", "r²SCAN single point, 3 runs (14 atoms): from 99 s (972 k-points) to 2.9 min (1,080 k-points) on 4 vCPUs (AMD EPYC), summing to 6.3 min.", "Together these used 7.6 vCPU-hours.", "These runs were for 5 cuts of its faces together."]}}